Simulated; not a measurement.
{"formula": "Zn(IO3)2", "space_group": "P2_1", "property": "electronic permittivity and Born charges", "method": {"name": "HSE06 perturbation theory, with the ions held, on the structure from r²SCAN", "program": "dft", "known_error": "In our tests of HSE06 on 19 crystals without moments, the electronic permittivity was typically 2% from the measured one, and at worst 35% too low."}, "notes": ["The indices and the reflectance, at normal incidence, hold well below the gap and above the vibrations, and the polarisability is by Clausius and Mossotti's relation. A single permittivity is a mean over directions, and the single index and the reflectance follow from the mean electronic permittivity. The principal indices are listed lowest first, and the birefringence is their spread.", "Tensors have x along a and y in the plane of a and b, and a Born tensor is that of the atom at its site's listed position, with a row for each direction of the field. An element's sites are numbered in the structure's order.", "The structure's stability wasn't tested in HSE06.", "The values leave out spin–orbit coupling.", "The remaining notes are on the crystal's structure and ground state.", "The gap in r²SCAN is typically 20 to 30% too narrow, by our tests."], "structure": {"cell": {"a": 5.493, "b": 5.176, "c": 9.42, "beta": 90.47}, "sites": [["Zn", "2a", 0.2312, 0, 0.2449], ["I", "2a", 0.2629, 0.433, 0.5669], ["I", "2a", 0.2698, 0.9139, 0.8995], ["O", "2a", 0.0129, 0.769, 0.3751], ["O", "2a", 0.0929, 0.7167, 0.776], ["O", "2a", 0.1507, 0.7902, 0.066], ["O", "2a", 0.338, 0.2219, 0.419], ["O", "2a", 0.4465, 0.2318, 0.1036], ["O", "2a", 0.4704, 0.2828, 0.6948]], "relaxed_in": "r²SCAN", "starting_structure": "a calculated one from the Materials Project"}, "values": {"electronic_permittivity": 3.63, "refractive_index": 1.9, "principal_refractive_indices": [1.808, 1.943, 1.96], "birefringence": 0.151, "reflectance_below_the_gap": 0.097, "electronic_polarisability_Å3_per_formula_unit": 14.9, "electronic_permittivity_tensor": [[3.78, 0, 0.02], [0, 3.27, 0], [0.02, 0, 3.84]], "born_charges_e": [{"site": "Zn", "mean": 2.75, "tensor": [[3.06, -0.01, -0.44], [0.02, 2.12, 0.2], [0.44, 0.01, 3.08]]}, {"site": "I1", "mean": 3.83, "tensor": [[4.16, 0.07, -0.04], [0.02, 3.32, 0.53], [-0.44, 0.37, 4.01]]}, {"site": "I2", "mean": 3.63, "tensor": [[3.67, 0.2, 0.33], [-0.02, 3.16, 0.6], [0.25, 0.41, 4.05]]}, {"site": "O1", "mean": -1.71, "tensor": [[-2.38, 0.79, 0.42], [0.12, -1.36, 0.28], [0.2, 0.17, -1.38]]}, {"site": "O2", "mean": -1.79, "tensor": [[-1.61, -0.77, -0.43], [-0.26, -1.57, -0.7], [-0.6, -1.32, -2.21]]}, {"site": "O3", "mean": -1.59, "tensor": [[-1.35, -0.42, 0.55], [-0.19, -1.12, -0.38], [0.35, 0.3, -2.31]]}, {"site": "O4", "mean": -1.8, "tensor": [[-1.57, 0.59, 0.29], [0.5, -1.72, -0.7], [0.36, -1.31, -2.09]]}, {"site": "O5", "mean": -1.67, "tensor": [[-2.19, -1.22, -0.15], [-0.67, -1.51, -0.22], [-0.08, -0.06, -1.31]]}, {"site": "O6", "mean": -1.65, "tensor": [[-1.78, 0.17, -0.53], [-0.23, -1.33, 0.18], [-0.47, 0.58, -1.84]]}]}, "ground_state": {"method": "r²SCAN", "program": "dft", "energy_above_hull_meV_per_atom": 0, "magnetic_order": "none"}, "run_times": {"this_property": ["HSE06 single point (18 atoms, 12 k-points): 18 s on 16 vCPUs (AMD EPYC).", "HSE06 DFPT permittivity and Born charges with their ground state (18 atoms, 12 k-points, further k-points of its own for the field's response): 72 s on 16 vCPUs (AMD EPYC).", "Together these used 24 vCPU-minutes."]}}